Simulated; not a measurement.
{"formula": "KCaLaCl6", "space_group": "P-31c", "property": "orbital make-up of the electronic states", "method": {"name": "r²SCAN+rVV10, with Löwdin's projections of the states", "program": "our DFT code", "known_error": "In our tests on 61 crystals, our DFT code and VASP agreed within 0.05 eV on a centre and 1 point on a share nine times in ten, but another choice of orbitals often changes a share by 10 to 60% of itself, and typically moves a centre by 0.1 eV, or by 0.3 for an early metal's d and 0.7 for a metal's p."}, "notes": ["Our DFT code projects the states on free atoms' orbitals, made orthogonal by Löwdin's method, and our own script averages over energy, so counts and shares are approximate.", "A shell's centre is the mean energy of the middle 80% of its filled states, over all its element's atoms, and its marks are the means around their 10% and 90% points. Its count includes its share of the bonds, so a formally empty shell has one too.", "Energies are from the valence-band top, and states are counted down to −12 eV, or −17 for K 3p, La 5d and Cl 3p. A shell may have gaps between its marks, so its centre is a mean and needn't be a level. Weight in a distant band can pull a mark far out, and the centre too.", "The shares of the highest filled and the lowest empty state are means over any states that are degenerate with them. Those within 0.3 eV can differ, since a flatter band nearby can outweigh that state.", "The rest of the states lies in shells that aren't named, such as most elements' outer s, or in no orbital, as between the atoms. Most metals' empty p shells aren't projected on, so their neighbours' counts and shares take in part of that weight.", "The empty d shell of Ca is projected on for the shares, and not for the counts.", "The d shells of Ca and La are wide enough to take in part of the neighbours' states, so their weight in the filled states can be too high.", "The f shell of La is empty in the free atom, so its count is mixed in from other states, and its weight in the filled states depends much on the projection.", "r²SCAN puts the empty f levels of La too low, so their share of the lowest empty states can be too high.", "The remaining notes are on the crystal's structure and ground state.", "The gap of a halide in r²SCAN+rVV10 is typically 25 to 35% too narrow, by our tests."], "structure": {"cell": {"a": 7.241, "c": 12.659}, "sites": [["K", "2b", 0, 0, 0], ["Ca", "2c", "1/3", "2/3", 0.25], ["La", "2d", "2/3", "1/3", 0.25], ["Cl", "12i", 0.0069, 0.3673, 0.1305]], "relaxed_in": "r²SCAN+rVV10", "starting_structure": "a calculated one from the Alexandria database"}, "values": {"filled_shells": {"K 3p": {"electrons_per_atom": 6.0, "centre_eV": -10.75, "lower_mark_eV": -10.8, "upper_mark_eV": -10.7}, "La 5d": {"electrons_per_atom": 1.5, "centre_eV": null, "lower_mark_eV": null, "upper_mark_eV": -0.8}, "La 4f": {"electrons_per_atom": 0.2, "centre_eV": -0.54, "lower_mark_eV": -1.2, "upper_mark_eV": -0.2}, "Cl 3p": {"electrons_per_atom": 5.6, "centre_eV": -0.86, "lower_mark_eV": -1.6, "upper_mark_eV": -0.2}}, "shares_within_0.3_eV_of_the_valence_band_top_percent": {"Cl 3p": 97, "La 5d": 1, "La 4f": 1, "Ca 3d": 1, "the rest": 1}, "shares_within_0.3_eV_of_the_conduction_band_bottom_percent": {"La 4f": 96, "Cl 3p": 1, "Ca 3d": 1, "the rest": 1}, "shares_of_the_highest_filled_state_percent": {"Cl 3p": 98, "La 4f": 2, "the rest": 1}, "shares_of_the_lowest_empty_state_percent": {"La 4f": 98, "Ca 3d": 1, "the rest": 1}}, "ground_state": {"method": "r²SCAN+rVV10", "program": "our DFT code", "energy_above_hull_meV_per_atom": 73, "magnetic_order": "none"}, "notes_on_the_results": {"notes": ["Part of La 5d lies far down, among the s bands, which pull its lower mark down to −13.1 eV, and can pull its centre too, which comes out at −2.93 eV, so neither is given as a value.", "The highest energy at which K 3p holds most of the states is −10.67 eV, and the next band begins 8.75 eV above that."]}, "run_times": {"this_property": ["Our DFT code, r²SCAN+rVV10 single point with density of states, 2 runs (18 atoms, 48 k-points, 405-point k-mesh for the density of states): 55 s each on 16 vCPUs (Intel Xeon).", "Of these, the runs added for the analysis of the shells (methods run: r²SCAN+rVV10) used 15 vCPU-minutes.", "Of these, the runs added for the analysis of the band edges (methods run: r²SCAN+rVV10) used 15 vCPU-minutes.", "A calculation may also rest on runs that weren't added for it."]}}